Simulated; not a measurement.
{"formula": "Ba7Zr(BO3)6", "space_group": "R-3", "property": "large polarons", "method": {"name": "r²SCAN, by Fröhlich's model and Feynman's solution of it, from the band masses, the Born charges and the vibrations at Γ", "program": "dft", "known_error": "In our tests on six simple semiconductors and halides, the electrons' coupling lay within 20% of the value that follows from measurements in five (listed by Devreese, arXiv:cond-mat/0004497) and was half of it in CuCl (whose measured phonon we took from memory), and holes, edges of d or f bands and compounds of Pb, Bi or Po weren't tested."}, "notes": ["Masses are in electron masses, at the polar phonons' energy from each band edge, and α is the Fröhlich coupling. The model leaves out short-range forces, which can trap a carrier whatever its α.", "Here k is in the reciprocal vectors of the cell that is given.", "The remaining notes are on the crystal's structure and ground state.", "The gap in r²SCAN is typically 20 to 30% too narrow, by our tests."], "structure": {"cell": {"a": 13.146, "c": 9.697}, "sites": [["Ba", "3a", 0, 0, 0], ["Ba", "18f", 0.0396, 0.4667, 0.309], ["Zr", "3b", 0, 0, 0.5], ["B", "18f", 0.0583, 0.1952, 0.248], ["O", "18f", -0.0032, 0.7459, 0.7961], ["O", "18f", 0.0382, 0.1495, 0.3839], ["O", "18f", 0.0443, 0.8656, 0.1677]], "relaxed_in": "r²SCAN", "starting_structure": "a guess, made by putting other elements into another crystal's structure, and relaxing or resizing it with learned potentials"}, "values": {"electron_frohlich_coupling": 6.09, "electron_polaron_binding_meV": null, "electron_polaron_mass_m_e": null, "hole_frohlich_coupling": null, "hole_polaron_binding_meV": null, "hole_polaron_mass_m_e": null, "mean_longitudinal_polar_phonon_meV": 49}, "ground_state": {"method": "r²SCAN", "program": "dft", "energy_above_hull_meV_per_atom": 0, "magnetic_order": "none"}, "notes_on_the_results": {"notes": ["ε∞ is 3.14 and ε₀ is 12.4, and 1/ε∞ − 1/ε₀, as a mean over directions, is 0.238. The longitudinal polar modes that screen most lie between 22 and 153 meV. One mean stands for them only roughly.", "Electrons, at Γ: the conductivity mass is 2.7, and α uses ⟨√m⟩² = 2.1. Summed over the polar modes, α is 6.09, and with a mean phonon of 49 meV the length √(ħ/2mω) is 6.1 Å. The polaron is bound by 332 meV, and its mass is 20. The polaron's binding and mass count as no value, since so strongly coupled a carrier may well trap itself and hop, which a large polaron's model doesn't describe.", "Holes, at a point near k = (0.13, 0.5, 0.16): the conductivity mass is 7.2, and α uses ⟨√m⟩² = 8.3. Summed over the polar modes, α is 12.20, and with a mean phonon of 48 meV the length √(ħ/2mω) is 3.1 Å. The polaron is bound by 904 meV, and its mass is 3100. With the band's anisotropy, the coupling adds to the polaron's mass, to first order, as α = 15.52 would in a round band. By direction and band, the masses run from about 2.5 to 45 or more, so one mass stands for them only roughly. The polaron's binding and mass are unsure, since so strongly coupled a carrier may well trap itself and hop, which a large polaron's model doesn't describe. None of these numbers for the holes counts as a value, since in some directions their band turns back short of the energy at which its mass is fitted, so that the fitted masses jump from one direction to the next.", "Each band within 0.12 eV of an edge is calculated out to 0.4 Å⁻¹ from it, and interpolated smoothly between the calculated directions. The conductivity mass is from the carriers' mean squared speed in those bands, by Boltzmann's weights. Their kT is set to two fifths of the phonons' energy, so that a parabolic band's current would be carried at that energy.", "For the coupling and the range of masses, a band is taken as a parabola in each direction, which understates α and the polaron's mass where it flattens further out. Where it doesn't reach the phonons' energy, the parabola is fitted where it comes nearest to that, and is rough. In the coupling, a split-off band counts by its Boltzmann factor at 300 K, or is left out if it's over 0.04 eV away and flat in some direction. A polaron's mass is the conductivity mass times the factor that Feynman's whole solution gives for the ellipsoid that best fits its band."]}, "run_times": {"this_property": ["r²SCAN DFPT Γ-point phonons, permittivity and Born charges with their ground state (32 atoms, 3×3×3 k-mesh, further k-points of its own for the field's response): 58 s on 16 vCPUs (AMD EPYC).", "r²SCAN single point with band energies, 2 runs (32 atoms, 3×3×3 k-mesh): 21 s (bands at 77 k-points) and 73 s (bands at 393 k-points) on 16 vCPUs (AMD EPYC).", "Together these used 41 vCPU-minutes."]}}